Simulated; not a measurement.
{"subject": "Diffusion of one O adatom on W(211)", "series": ["Adatoms on W(211), in which the adatom changes", "O adatoms on metals' bcc (211) faces, in which the substrate's metal changes"], "substrate": "The cell has W₈₄ and one adatom, in 10.93 × 13.38 Å at 90°, and is 23.1 Å high. It was cut from the bcc crystal (a = 3.154 Å in PBEsol), with close-packed rows along x, and its lowest 36 atoms are held. The clean slab was relaxed in each semilocal method, also from one random shake, which found nothing lower by over 0.02 eV. No other reconstruction was tried, whatever the real face does.", "method": {"PBEsol": "Plane-wave PAW in the DFT code, with a cutoff of 510 eV (the middle of a smooth one), 3 × 3 k-points centred on Γ, Gaussian smearing of 0.15 eV extrapolated to zero, and a dipole correction. Sites and saddles were run without spin, unless a test of each found a lower magnetic state. Each site and saddle is converged to 0.03 eV/Å on DFT's own forces, and each saddle's DFT curvature along its path is negative or nearly zero, unless a doubt says otherwise. Forces had an SCF tolerance of 1e-6 eV an atom, which is looser than the default. Each energy had the default, and the program's search for lower electronic states. In a magnetic slab that search keeps the order of the slab's moments.", "r²SCAN+rVV10": "Converged in the same way at its own lattice constant (+0.2%), with a cutoff of 570 eV. Its points began at PBEsol's, and it had no search of its own for other sites or paths.", "RPBE": "Converged in the same way at its own lattice constant (+1.4%), with a cutoff of 510 eV. Its points began at PBEsol's, and it had no search of its own for other sites or paths.", "search": "The learned potential PET-MAD-S v1.6.0, corrected to this case's 28 PBEsol points, proposed the structures. From 9 unlike places it found 3 sites and traced 7 paths between sites. Exchange with the surface's atoms isn't covered. Every energy here is DFT's, but which sites a saddle joins, and the stability of each point in other directions, rest on that corrected potential.", "left_out": "The energies have no zero-point or thermal part, and no spin–orbit coupling. The cell is neutral, and the surface has no defects but those named."}, "known_errors": ["Against 87 measured barriers on flat faces, mostly of metals, r²SCAN+rVV10's median error is 26% (0.08 eV), more often too high than too low, which misses our mark of 20%. Between cases that share an adatom or a substrate and differ by over 0.1 eV, it has the right order in 169 of 186 pairs, with a mean error of 47% of the mean difference. The measurements have errors too, and those of different laboratories sometimes differ severalfold. On the 67 that all three have, the median errors are 25% in r²SCAN+rVV10, 26% in PBEsol and 19% in RPBE.", "Against 26 measured adsorption energies of metal atoms, nearly all on metals, r²SCAN+rVV10's median error is 26% (0.53 eV; always guessing the measured median gives 15%), and it binds too strongly in 21. That misses our mark of 10%.", "A harder search from other starts, begun on another potential, was made for 24 random cases of this sort. It changed none of 31 barriers by over 0.03 eV, and 2 more had a value in only one of the searches. Rearranged structures are only met by chance, and it met one over 0.1 eV below the usual search's lowest in 1 of those cases. In one its lowest site was 1.6 eV (20%) higher.", "In 15 random cases on flat metals, two more layers with a finer k-mesh and more vacuum changed barriers by a mean of 0.01 eV (2% of their mean size) and at most 0.03 eV, and adsorption energies by a mean of 0.04 eV (1% or less of their mean size) and at most 0.14 eV. In 1 case the larger cell gave no barrier. In one more the two cells' lowest sites were unlike structures, 2.8 eV apart.", "In 11 random cases on flat metals, a wider cell changed barriers by a mean of 0.01 eV (3% of their mean size) and at most 0.07 eV, and adsorption energies by a mean of 0.04 eV (1% of their mean size) and at most 0.11 eV. In one more the two cells' lowest sites were unlike structures, 1.1 eV apart."], "meanings": "An adsorption energy is from the clean slab and the free atom, and is negative where the atom binds. A barrier for hopping is the highest saddle on the lowest route that was found from the adatom's lowest site to a copy of it, less that site's energy. A structure counts as rearranged, and not as a site, if an atom of the slab has left its place, or if the adatom lies over 2 Å below where it would touch the slab from above (by covalent radii).", "doubts": ["Some of these results are doubtful; see the notes after them."], "energies_eV": {"barrier for hopping, in the easiest direction": {"PBEsol": 0.976, "r²SCAN+rVV10": 1.024, "RPBE": 0.802}, "barrier for hopping, in any other direction": {"PBEsol": 1.614, "r²SCAN+rVV10": 1.71, "RPBE": 1.732}, "adsorption energy": {"PBEsol": -8.018, "r²SCAN+rVV10": -7.631, "RPBE": -7.195}}, "agreement_between_methods": ["The barrier for hopping spans 0.222 eV among these 3 methods, or 24% of their mean size.", "The adsorption energy spans 0.823 eV among these 3 methods, or 11% of their mean size.", "They agree on the sign of each energy that more than one of them gives."], "rates_per_second": {"about": "At 25, 100, 250 and 400 °C, for crossing one copy of that saddle from the site that its barrier counts from, by transition-state theory with no tunnelling or recrossing. Every method takes PBEsol's prefactors, which treat the adatom alone, on a held slab, as a quantum harmonic oscillator. The prefactors haven't been checked against measurements, and an error of 0.1 eV in a barrier changes a rate 49-fold at 25 °C and 5.6-fold at 400 °C.", "hopping, in the easiest direction": {"prefactor": "9.4e12, 9.7e12, 1.0e13, 1.0e13 (from vibrations of 5.4, 11.9 and 19.0 THz at the site, and 4.5 and 25.9 THz across the saddle)", "PBEsol": "3.0e-4, 6.4e-1, 4.0e3, 5.1e5", "r²SCAN+rVV10": "4.6e-5, 1.4e-1, 1.4e3, 2.2e5", "RPBE": "2.6e-1, 1.4e2, 1.9e5, 1.0e7", "fastest_over_slowest": "5.7e3, 1.0e3, 1.4e2, 46"}, "hopping, in any other direction": {"prefactor": "9.6e12, 8.9e12, 8.4e12, 8.2e12 (from vibrations of 5.4, 11.9 and 19.0 THz at the site, and 10.7 and 14.7 THz across the saddle)", "PBEsol": "5.0e-15, 1.4e-9, 2.4e-3, 6.7e0", "r²SCAN+rVV10": "1.2e-16, 7.2e-11, 2.8e-4, 1.3e0", "RPBE": "5.1e-17, 3.6e-11, 1.7e-4, 8.8e-1", "fastest_over_slowest": "99, 39, 14, 7.6"}}, "routes_in_PBEsol": {"barrier for hopping, in the easiest direction": "The route runs along the close-packed rows. On the corrected potential the route has 1 move, of 2.7 Å, and advances by (2.7, 0.0) Å.", "barrier for hopping, in any other direction": "The route runs across the close-packed rows. On the corrected potential the route has 3 moves, of 1.3, 2.3 and 1.3 Å, and advances by (0.0, -4.5) Å."}, "sites_and_saddles_in_PBEsol": {"lowest site": {"nearest_neighbours_A": "1 W at 1.92, 1 W at 1.95", "height_over_the_clean_slab's_outermost_atom_A": 1.46, "most_displaced_atom_of_the_slab": "W, by 0.10 Å", "adatom's_Bader_charge_e": -1.05, "adatom's_Hirshfeld_moment_muB": 0.0, "change_in_the_work_function_eV": 0.16, "atoms_around_the_adatom_A": "O 0.00 0.00 0.00; W 1.35 0.00 -1.37; W -1.37 0.00 -1.38; W 0.39 -2.23 -2.59; W 0.39 2.23 -2.59; W -0.54 0.00 -3.85; W -2.34 -2.22 -2.55; W -2.34 2.22 -2.55"}, "saddle of the hop in the easiest direction": {"energy_over_the_lowest_site_eV": 0.976, "nearest_neighbours_A": "1 W at 1.74", "height_over_the_clean_slab's_outermost_atom_A": 1.92, "most_displaced_atom_of_the_slab": "W, by 0.22 Å", "adatom's_Bader_charge_e": -0.9, "adatom's_Hirshfeld_moment_muB": 0.0, "change_in_the_work_function_eV": 0.31, "adatom's_rough_share_of_the_motion_along_the_path": 0.97, "atoms_around_the_adatom_A": "O 0.00 0.00 0.00; W -0.35 0.00 -1.70; W 2.38 0.00 -1.93; W -3.11 0.00 -1.93; W 1.34 2.20 -3.05; W 1.34 -2.21 -3.04; W -1.37 2.23 -3.02; W -1.37 -2.24 -3.02"}, "saddle of the hop in another direction": {"energy_over_the_lowest_site_eV": 1.614, "nearest_neighbours_A": "1 W at 1.96, 1 W at 2.09", "height_over_the_clean_slab's_outermost_atom_A": 0.63, "most_displaced_atom_of_the_slab": "W, by 0.07 Å", "adatom's_Bader_charge_e": -1.09, "adatom's_Hirshfeld_moment_muB": 0.0, "change_in_the_work_function_eV": -0.01, "adatom's_rough_share_of_the_motion_along_the_path": 0.93, "atoms_around_the_adatom_A": "O 0.00 0.00 0.00; W -0.73 1.71 -0.64; W 1.09 -0.58 -1.69; W -1.70 -0.55 -1.69; W 2.09 1.71 -0.62; W -0.71 -2.84 -0.63; W 0.10 1.69 -3.02; W 2.07 -2.83 -0.63; W -3.43 1.72 -0.63; W 0.11 -2.77 -3.01; W 3.77 -0.55 -1.72"}, "other site 1": {"energy_over_the_lowest_site_eV": 0.451, "nearest_neighbours_A": "1 W at 1.99, 1 W at 2.01, 1 W at 2.20", "height_over_the_clean_slab's_outermost_atom_A": 0.85, "most_displaced_atom_of_the_slab": "W, by 0.14 Å", "adatom's_Bader_charge_e": -1.12, "adatom's_Hirshfeld_moment_muB": 0.0, "change_in_the_work_function_eV": 0.02, "atoms_around_the_adatom_A": "O 0.00 0.00 0.00; W 1.39 1.16 -0.83; W -1.51 1.02 -0.85; W 0.29 -1.15 -1.85; W -2.50 -1.17 -1.97; W -0.66 1.08 -3.24; W 1.26 -3.41 -0.85; W 3.01 -1.14 -1.94; W -1.48 -3.40 -0.84; W 0.28 3.31 -1.95; W 2.10 1.09 -3.26"}}, "clean_surface": {"work_function_eV": {"PBEsol": 4.35, "r²SCAN+rVV10": 4.4, "RPBE": 4.12}, "top_layer's_d_band_centre_from_the_Fermi_level_eV": {"PBEsol": {"W": -0.02}}, "largest_Hirshfeld_moment_of_an_atom_muB": {"PBEsol": 0.0, "r²SCAN+rVV10": 0.44, "RPBE": 0.0}}, "free_atom": {"moment_muB": {"PBEsol": 2.0, "r²SCAN+rVV10": 2.0, "RPBE": 2.0}}, "notes_on_the_results": {"doubts": ["For the lowest site, saddle of the hop in the easiest direction, saddle of the hop in another direction and clean slab, the program warned in r²SCAN+rVV10 that it couldn't confirm the electronic state as the lowest.", "The clean slab is magnetic in r²SCAN+rVV10 (up to 0.44 μB on an atom), but not in PBEsol and RPBE. That magnetism may be an error of the functional, which its values then carry."]}, "run_times": ["r²SCAN+rVV10 relaxation of a bulk metal in the DFT code (1 atoms): 9 s on 8 vCPUs (AMD EPYC).", "r²SCAN+rVV10 relaxation of a clean slab (84 atoms): 4,214 s on 16 vCPUs (AMD EPYC).", "PBEsol relaxation of a bulk metal in the DFT code (1 atoms): 8 s on 8 vCPUs (AMD EPYC).", "PBEsol relaxation of a clean slab, 2 runs (84 atoms): 179 to 301 s each on 16 vCPUs (AMD EPYC).", "search for sites and paths on the learned potential PET-MAD-S v1.6.0 (85 atoms): 195 s on 8 vCPUs (AMD EPYC).", "PBEsol single points that steer the search in the DFT code, 3 runs (85 atoms): 14 to 24 s each on one H100.", "search for sites and paths on the learned potential PET-MAD-S v1.6.0, corrected to the DFT points so far, 3 runs (85 atoms): 177 to 502 s each on 8 vCPUs (AMD EPYC, Intel Xeon).", "PBEsol points that settle a minimum, and its search for lower states, in the DFT code, 2 runs (85 atoms): 43 to 48 s each on one H100.", "PBEsol points that settle a saddle, and its search for lower states, in the DFT code, 3 runs (85 atoms): 46 to 114 s each on one H100.", "PBEsol single point of a clean slab, with the search for lower states, in the DFT code (84 atoms): 27 s on one H100.", "PBEsol states of a free atom in the DFT code (1 atoms): 16 s on 8 vCPUs (AMD EPYC).", "PBEsol single points for the adatom's vibrations in the DFT code, 3 runs (85 atoms): 25 to 38 s each on one H100.", "r²SCAN+rVV10 single point of a clean slab, with the search for lower states, in the DFT code (84 atoms): 210 s on one H100.", "r²SCAN+rVV10 states of a free atom in the DFT code (1 atoms): 51 s on 8 vCPUs (AMD EPYC).", "r²SCAN+rVV10 points that settle a minimum, and its search for lower states, in the DFT code (85 atoms): 244 s on one H100.", "r²SCAN+rVV10 points that settle a saddle, and its search for lower states, in the DFT code, 2 runs (85 atoms): 207 to 306 s each on one H100.", "RPBE relaxation of a bulk metal in the DFT code (1 atoms): 7 s on 8 vCPUs (AMD EPYC).", "RPBE relaxation of a clean slab, 2 runs (84 atoms): 270 to 388 s each on 16 vCPUs (AMD EPYC).", "RPBE single point of a clean slab, with the search for lower states, in the DFT code (84 atoms): 29 s on one H100.", "RPBE states of a free atom in the DFT code (1 atoms): 16 s on 8 vCPUs (AMD EPYC).", "RPBE points that settle a minimum, and its search for lower states, in the DFT code (85 atoms): 42 s on one H100.", "RPBE points that settle a saddle, and its search for lower states, in the DFT code, 2 runs (85 atoms): 48 to 50 s each on one H100."]}